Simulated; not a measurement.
{"formula": "Ag9Ga2Sn", "space_group": "P4/mmm", "property": "Mössbauer parameters", "of": {"nucleus": "119Sn"}, "method": {"name": "r²SCAN", "program": "dft", "known_error": "In our tests its isomer shifts missed 27 measured ones by 0.12 mm/s on average, and its splittings were typically a quarter off, and too large for tin(II)."}, "notes": ["The parameters are for atoms at rest. Velocities are for the γ ray of 23.87 keV. The splitting has the sign of eQVzz, for the excited level's tabulated quadrupole moment Q of −132 mb (Stone, IAEA, INDC(NDS)-0833, 2021).", "The isomer shift is against CaSnO₃ or SnO₂, from the density at the nucleus by a straight line that is fitted to the measured shifts of 27 sites. How well it ranks similar crystals hasn't been tested.", "Spin–orbit coupling is left out, which can move the gradients at and beside Sn. In our tests it moved some heavy elements' by next to nothing, and Bi's in Bi₂Se₃ by over half.", "The remaining notes are on the crystal's structure and ground state.", "r²SCAN puts grey tin, the reference for Sn, about 0.1 eV per atom too far below white tin, the metal (against the real difference in Mehl et al., arXiv:2010.07168). So a metal's formation energy can be about 0.1 eV too high for each Sn atom, as our fit to measured intermetallics also finds, with a wide scatter. That changes its energy above the hull only where elemental Sn is a competing phase."], "structure": {"cell": {"a": 4.113, "c": 12.469}, "sites": [["Ag", "1a", 0, 0, 0], ["Ag", "2e", 0, 0.5, 0.5], ["Ag", "2g", 0, 0, 0.3383], ["Ag", "4i", 0, 0.5, 0.1764], ["Ga", "2h", 0.5, 0.5, 0.337], ["Sn", "1c", 0.5, 0.5, 0]], "relaxed_in": "r²SCAN", "starting_structure": "a calculated one from the Alexandria database"}, "values": {"sites": {"Sn": {"isomer_shift_mm_per_s": 2.12, "quadrupole_splitting_mm_per_s": -0.14, "Vzz_1e21_V_per_m2": 1.67, "asymmetry": 0, "Vzz_axis": "along c"}}}, "ground_state": {"method": "r²SCAN", "program": "dft", "energy_above_hull_meV_per_atom": 45, "magnetic_order": "none"}, "notes_on_the_results": {"notes": ["At Sn, a coarser mesh of k-points changes the quadrupole splitting by 0.02 mm/s.", "By Löwdin's projections, Sn's valence shell holds 1.67 s and 3.20 p electrons, of which the p orbital along the axis of Vzz holds 1.07 electrons, and the two across it 1.06 each on average. These counts move charge from anions to cations, so they compare only between sites with like neighbours, and to about 0.03 electron. In our tests an imbalance of under 0.2 electron followed the gradient poorly. In a few test crystals an s electron was worth about +3.6 mm/s of shift, and a p electron −0.4."]}, "run_times": {"this_property": ["r²SCAN single point with electric field gradients (12 atoms, 968 k-points): 18 s on 16 vCPUs (Intel Xeon).", "r²SCAN single point with electric field gradients (12 atoms, 432 k-points): 20 s on 4 vCPUs (AMD EPYC).", "r²SCAN single point (12 atoms, 384 k-points): 21 s on 4 vCPUs (AMD EPYC).", "Together these used 7.5 vCPU-minutes."]}}